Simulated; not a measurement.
{"formula": "CaYSn6", "space_group": "P4/mmm", "property": "electric field gradients and quadrupole couplings", "method": {"name": "r²SCAN", "program": "dft", "known_error": "In our tests on 74 crystals, 83 quadrupole couplings of various elements lay typically 10% from the measured ones, and within 25% four times in five, though small ones can be far off."}, "notes": ["The gradients are for atoms at rest. Vzz is the tensor's principal value of largest size. A coupling is the size of eQVzz/h, for the isotope's tabulated quadrupole moment Q (Stone, IAEA, INDC(NDS)-0833, 2021). A site's number counts its element's sites in the structure's order.", "Spin–orbit coupling is left out, which can move the gradients at and beside Sn. In our tests it moved some heavy elements' by next to nothing, and Bi's in Bi₂Se₃ by over half.", "The remaining notes are on the crystal's structure and ground state.", "r²SCAN puts grey tin, the reference for Sn, about 0.1 eV per atom too far below white tin, the metal (against the real difference in Mehl et al., arXiv:2010.07168). So a metal's formation energy can be about 0.1 eV too high for each Sn atom, as our fit to measured intermetallics also finds, with a wide scatter. That changes its energy above the hull only where elemental Sn is a competing phase."], "caution": "Some of these results are doubtful; see the notes after them.", "values": {"sites": {"Ca": {"Vzz_1e21_V_per_m2": 0.42, "asymmetry": 0.0, "Vzz_axis": "along c", "isotope": "43Ca", "quadrupole_coupling_size_MHz": 0.416, "highest_NQR_line_MHz": 0.089}, "Y": {"Vzz_1e21_V_per_m2": -0.85, "asymmetry": 0.0}, "Sn1": {"Vzz_1e21_V_per_m2": 14.6, "asymmetry": 0.0}, "Sn2": {"Vzz_1e21_V_per_m2": 16.4, "asymmetry": 0.0}, "Sn3": {"Vzz_1e21_V_per_m2": 14.5, "asymmetry": 0.02}}}, "structure": {"cell": {"a": 4.698, "c": 9.501}, "sites": [["Ca", "1a", 0, 0, 0], ["Y", "1b", 0, 0, 0.5], ["Sn", "1c", 0.5, 0.5, 0], ["Sn", "1d", 0.5, 0.5, 0.5], ["Sn", "4i", 0, 0.5, 0.2514]], "relaxed_in": "r²SCAN", "starting_structure": "a calculated one from the Alexandria database"}, "ground_state": {"method": "r²SCAN", "program": "dft", "energy_above_hull_meV_per_atom": 59, "magnetic_order": "none"}, "notes_on_the_results": {"notes": ["At Ca, a coarser mesh of k-points changes the gradient by 10%.", "At Y, Sn1, Sn2 and Sn3, a coarser mesh of k-points may change the gradient by up to a quarter, or by 0.04 × 10²¹ V/m² where it is small."]}, "run_times": {"this_property": ["r²SCAN single point with electric field gradients (8 atoms, 1,960 k-points): 10 s on 16 vCPUs (AMD EPYC).", "r²SCAN single point with electric field gradients (8 atoms, 968 k-points): 24 s on 4 vCPUs (AMD EPYC).", "Together these used 4.3 vCPU-minutes."]}}